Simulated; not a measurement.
{"series": "Core levels after adsorption of SiH3(NMe2) on Ru(0001)", "what_changes": "how the surface is ended", "about": "These values are gathered from the members' own records, and the series may have further members that aren't given here. A pair of members is compared in the methods that have both. The methods disagree on it if two put it in opposite orders, each by more than any stated margin, and it's otherwise too close to tell if one is within that margin. Signs are counted likewise. A percentage is null where the mean size is within the margin. Agreement between methods doesn't show that they're right.", "quantities": [{"quantity": "Si 2p3/2 binding energy from the Fermi level, in eV", "methods_and_checks": ["Plane-wave PAW DFT in VASP 6.6.1, as the difference of total energies with and without a core hole, corrected on a surface for the hole's periodic images. Each functional takes the same structure, which r²SCAN+rVV10 in our DFT code relaxed, mostly from a learned potential's proposal. Each element's binding energies are tied to one measured line, so the functionals' agreement on their size shows little, and it's their changes between members that test them. The runs have a frozen core, and on our test molecules r²SCAN's 2p shifts of Al, Si, P and S were on average 6 to 7% larger than all-electron PySCF's, by up to 0.6 eV, and some metals' were off by as large a share or more. A small shift whose initial- and final-state parts nearly cancel can be off by a larger one. A member with unlike atoms of an element gives the sort that its note names. Unless the quantity names an element, that atom can be of another element from one member to the next, as the one that binds comes first. Outside metals each face has its own zero, its vacuum level, so a change of binding energy between faces includes that of their potentials, and spectra wouldn't show it as it stands. Members can differ in their site and coverage, and their own records have the known errors."], "members": [{"member": "Ru(0001), with a full layer of H in fcc hollows", "note": "2p3/2 of Si in SiH3(NMe2), bonded to 3 H and N, and to 3 Ru of the surface; its sort is unchecked against measurements", "r²SCAN": 100.47, "RPBE": 100.46, "PBEsol": 100.46}, {"member": "Ru(0001), with a quarter layer of O in hcp hollows (2×2)", "note": "2p3/2 of Si in SiH3(NMe2), bonded to 3 H and N; its sort is unchecked against measurements", "r²SCAN": 100.79, "RPBE": 100.81, "PBEsol": 100.68}], "agreement": {"margin": 0.1, "all methods": {"on_each_member's_sign": {"agree": 2, "disagree": 0}, "on_each_pair's_order": {"agree": 1, "disagree": 0}}, "RPBE against r²SCAN": {"on_each_member's_sign": {"agree": 2, "disagree": 0}, "on_each_pair's_order": {"agree": 1, "disagree": 0}, "mean_difference": 0.005, "mean_absolute_difference_as_percent_of_the_mean_size": 0.0, "mean_absolute_difference_in_changes_between_members_as_percent_of_their_mean_size": 9.4}, "PBEsol against r²SCAN": {"on_each_member's_sign": {"agree": 2, "disagree": 0}, "on_each_pair's_order": {"agree": 1, "disagree": 0}, "mean_difference": -0.06, "mean_absolute_difference_as_percent_of_the_mean_size": 0.1, "mean_absolute_difference_in_changes_between_members_as_percent_of_their_mean_size": 31.2}}}, {"quantity": "shift from free SiH3(NMe2)'s Si bonded to 3 H and N, in eV", "methods_and_checks": ["Plane-wave PAW DFT in VASP 6.6.1, as the difference of total energies with and without a core hole, corrected on a surface for the hole's periodic images. Each functional takes the same structure, which r²SCAN+rVV10 in our DFT code relaxed, mostly from a learned potential's proposal. Each element's binding energies are tied to one measured line, so the functionals' agreement on their size shows little, and it's their changes between members that test them. The runs have a frozen core, and on our test molecules r²SCAN's 2p shifts of Al, Si, P and S were on average 6 to 7% larger than all-electron PySCF's, by up to 0.6 eV, and some metals' were off by as large a share or more. A small shift whose initial- and final-state parts nearly cancel can be off by a larger one. A member with unlike atoms of an element gives the sort that its note names. Unless the quantity names an element, that atom can be of another element from one member to the next, as the one that binds comes first. Outside metals each face has its own zero, its vacuum level, so a change of binding energy between faces includes that of their potentials, and spectra wouldn't show it as it stands. Members can differ in their site and coverage, and their own records have the known errors."], "members": [{"member": "Ru(0001), with a full layer of H in fcc hollows", "note": "2p3/2 of Si in SiH3(NMe2), bonded to 3 H and N, and to 3 Ru of the surface; counted from free SiH3(NMe2)'s Si bonded to 3 H and N; its sort is unchecked against measurements", "r²SCAN": -1.24, "RPBE": -1.36, "PBEsol": -1.19}, {"member": "Ru(0001), with a quarter layer of O in hcp hollows (2×2)", "note": "2p3/2 of Si in SiH3(NMe2), bonded to 3 H and N; counted from free SiH3(NMe2)'s Si bonded to 3 H and N; its sort is unchecked against measurements", "r²SCAN": -0.7, "RPBE": -0.83, "PBEsol": -0.7}], "agreement": {"margin": 0.1, "all methods": {"on_each_member's_sign": {"agree": 2, "disagree": 0}, "on_each_pair's_order": {"agree": 1, "disagree": 0}}, "RPBE against r²SCAN": {"on_each_member's_sign": {"agree": 2, "disagree": 0}, "on_each_pair's_order": {"agree": 1, "disagree": 0}, "mean_difference": -0.125, "mean_absolute_difference_as_percent_of_the_mean_size": 12.9, "mean_absolute_difference_in_changes_between_members_as_percent_of_their_mean_size": 1.9}, "PBEsol against r²SCAN": {"on_each_member's_sign": {"agree": 2, "disagree": 0}, "on_each_pair's_order": {"agree": 1, "disagree": 0}, "mean_difference": 0.025, "mean_absolute_difference_as_percent_of_the_mean_size": 2.6, "mean_absolute_difference_in_changes_between_members_as_percent_of_their_mean_size": 9.3}}}, {"quantity": "N 1s binding energy from the Fermi level, in eV", "methods_and_checks": ["Plane-wave PAW DFT in VASP 6.6.1, as the difference of total energies with and without a core hole, corrected on a surface for the hole's periodic images. Each functional takes the same structure, which r²SCAN+rVV10 in our DFT code relaxed, mostly from a learned potential's proposal. Each element's binding energies are tied to one measured line, so the functionals' agreement on their size shows little, and it's their changes between members that test them. The runs have a frozen core, and on our test molecules r²SCAN's 2p shifts of Al, Si, P and S were on average 6 to 7% larger than all-electron PySCF's, by up to 0.6 eV, and some metals' were off by as large a share or more. A small shift whose initial- and final-state parts nearly cancel can be off by a larger one. A member with unlike atoms of an element gives the sort that its note names. Unless the quantity names an element, that atom can be of another element from one member to the next, as the one that binds comes first. Outside metals each face has its own zero, its vacuum level, so a change of binding energy between faces includes that of their potentials, and spectra wouldn't show it as it stands. Members can differ in their site and coverage, and their own records have the known errors."], "members": [{"member": "Ru(0001), with a full layer of H in fcc hollows", "note": "1s of N in SiH3(NMe2), bonded to 2 C and Si; its sort is unchecked against measurements", "r²SCAN": 398.52, "RPBE": 398.56, "PBEsol": 398.72}, {"member": "Ru(0001), with a quarter layer of O in hcp hollows (2×2)", "note": "1s of N in SiH3(NMe2), bonded to 2 C and Si, and to Ru of the surface; its sort is unchecked against measurements", "r²SCAN": 399.07, "RPBE": 399.12, "PBEsol": 399.2}], "agreement": {"margin": 0.1, "all methods": {"on_each_member's_sign": {"agree": 2, "disagree": 0}, "on_each_pair's_order": {"agree": 1, "disagree": 0}}, "RPBE against r²SCAN": {"on_each_member's_sign": {"agree": 2, "disagree": 0}, "on_each_pair's_order": {"agree": 1, "disagree": 0}, "mean_difference": 0.045, "mean_absolute_difference_as_percent_of_the_mean_size": 0.0, "mean_absolute_difference_in_changes_between_members_as_percent_of_their_mean_size": 1.8}, "PBEsol against r²SCAN": {"on_each_member's_sign": {"agree": 2, "disagree": 0}, "on_each_pair's_order": {"agree": 1, "disagree": 0}, "mean_difference": 0.165, "mean_absolute_difference_as_percent_of_the_mean_size": 0.0, "mean_absolute_difference_in_changes_between_members_as_percent_of_their_mean_size": 12.7}}}, {"quantity": "shift from free SiH3(NMe2)'s N bonded to 2 C and Si, in eV", "methods_and_checks": ["Plane-wave PAW DFT in VASP 6.6.1, as the difference of total energies with and without a core hole, corrected on a surface for the hole's periodic images. Each functional takes the same structure, which r²SCAN+rVV10 in our DFT code relaxed, mostly from a learned potential's proposal. Each element's binding energies are tied to one measured line, so the functionals' agreement on their size shows little, and it's their changes between members that test them. The runs have a frozen core, and on our test molecules r²SCAN's 2p shifts of Al, Si, P and S were on average 6 to 7% larger than all-electron PySCF's, by up to 0.6 eV, and some metals' were off by as large a share or more. A small shift whose initial- and final-state parts nearly cancel can be off by a larger one. A member with unlike atoms of an element gives the sort that its note names. Unless the quantity names an element, that atom can be of another element from one member to the next, as the one that binds comes first. Outside metals each face has its own zero, its vacuum level, so a change of binding energy between faces includes that of their potentials, and spectra wouldn't show it as it stands. Members can differ in their site and coverage, and their own records have the known errors."], "members": [{"member": "Ru(0001), with a full layer of H in fcc hollows", "note": "1s of N in SiH3(NMe2), bonded to 2 C and Si; counted from free SiH3(NMe2)'s N bonded to 2 C and Si; its sort is unchecked against measurements", "r²SCAN": -0.81, "RPBE": -0.91, "PBEsol": -0.76}, {"member": "Ru(0001), with a quarter layer of O in hcp hollows (2×2)", "note": "1s of N in SiH3(NMe2), bonded to 2 C and Si, and to Ru of the surface; counted from free SiH3(NMe2)'s N bonded to 2 C and Si; its sort is unchecked against measurements", "r²SCAN": -0.06, "RPBE": -0.17, "PBEsol": -0.01}], "agreement": {"margin": 0.1, "all methods": {"on_each_member's_sign": {"agree": 1, "disagree": 0, "too_close_to_tell": 1}, "on_each_pair's_order": {"agree": 1, "disagree": 0}}, "RPBE against r²SCAN": {"on_each_member's_sign": {"agree": 1, "disagree": 0, "too_close_to_tell": 1}, "on_each_pair's_order": {"agree": 1, "disagree": 0}, "mean_difference": -0.105, "mean_absolute_difference_as_percent_of_the_mean_size": 24.1, "mean_absolute_difference_in_changes_between_members_as_percent_of_their_mean_size": 1.3}, "PBEsol against r²SCAN": {"on_each_member's_sign": {"agree": 1, "disagree": 0, "too_close_to_tell": 1}, "on_each_pair's_order": {"agree": 1, "disagree": 0}, "mean_difference": 0.05, "mean_absolute_difference_as_percent_of_the_mean_size": 11.5, "mean_absolute_difference_in_changes_between_members_as_percent_of_their_mean_size": 0.0}}}, {"quantity": "C 1s binding energy from the Fermi level, in eV", "methods_and_checks": ["Plane-wave PAW DFT in VASP 6.6.1, as the difference of total energies with and without a core hole, corrected on a surface for the hole's periodic images. Each functional takes the same structure, which r²SCAN+rVV10 in our DFT code relaxed, mostly from a learned potential's proposal. Each element's binding energies are tied to one measured line, so the functionals' agreement on their size shows little, and it's their changes between members that test them. The runs have a frozen core, and on our test molecules r²SCAN's 2p shifts of Al, Si, P and S were on average 6 to 7% larger than all-electron PySCF's, by up to 0.6 eV, and some metals' were off by as large a share or more. A small shift whose initial- and final-state parts nearly cancel can be off by a larger one. A member with unlike atoms of an element gives the sort that its note names. Unless the quantity names an element, that atom can be of another element from one member to the next, as the one that binds comes first. Outside metals each face has its own zero, its vacuum level, so a change of binding energy between faces includes that of their potentials, and spectra wouldn't show it as it stands. Members can differ in their site and coverage, and their own records have the known errors."], "members": [{"member": "Ru(0001), with a full layer of H in fcc hollows", "note": "1s of C in SiH3(NMe2), bonded to 3 H and N; its sort is unchecked against measurements", "r²SCAN": 285.64, "RPBE": 285.63, "PBEsol": 285.6}, {"member": "Ru(0001), with a quarter layer of O in hcp hollows (2×2)", "note": "1s of C in SiH3(NMe2), bonded to 3 H and N; its sort is unchecked against measurements", "r²SCAN": 285.35, "RPBE": 285.36, "PBEsol": 285.26}], "agreement": {"margin": 0.1, "all methods": {"on_each_member's_sign": {"agree": 2, "disagree": 0}, "on_each_pair's_order": {"agree": 1, "disagree": 0}}, "RPBE against r²SCAN": {"on_each_member's_sign": {"agree": 2, "disagree": 0}, "on_each_pair's_order": {"agree": 1, "disagree": 0}, "mean_difference": 0.0, "mean_absolute_difference_as_percent_of_the_mean_size": 0.0, "mean_absolute_difference_in_changes_between_members_as_percent_of_their_mean_size": 6.9}, "PBEsol against r²SCAN": {"on_each_member's_sign": {"agree": 2, "disagree": 0}, "on_each_pair's_order": {"agree": 1, "disagree": 0}, "mean_difference": -0.065, "mean_absolute_difference_as_percent_of_the_mean_size": 0.0, "mean_absolute_difference_in_changes_between_members_as_percent_of_their_mean_size": 17.2}}}, {"quantity": "shift from free SiH3(NMe2)'s C bonded to 3 H and N, in eV", "methods_and_checks": ["Plane-wave PAW DFT in VASP 6.6.1, as the difference of total energies with and without a core hole, corrected on a surface for the hole's periodic images. Each functional takes the same structure, which r²SCAN+rVV10 in our DFT code relaxed, mostly from a learned potential's proposal. Each element's binding energies are tied to one measured line, so the functionals' agreement on their size shows little, and it's their changes between members that test them. The runs have a frozen core, and on our test molecules r²SCAN's 2p shifts of Al, Si, P and S were on average 6 to 7% larger than all-electron PySCF's, by up to 0.6 eV, and some metals' were off by as large a share or more. A small shift whose initial- and final-state parts nearly cancel can be off by a larger one. A member with unlike atoms of an element gives the sort that its note names. Unless the quantity names an element, that atom can be of another element from one member to the next, as the one that binds comes first. Outside metals each face has its own zero, its vacuum level, so a change of binding energy between faces includes that of their potentials, and spectra wouldn't show it as it stands. Members can differ in their site and coverage, and their own records have the known errors."], "members": [{"member": "Ru(0001), with a full layer of H in fcc hollows", "note": "1s of C in SiH3(NMe2), bonded to 3 H and N; counted from free SiH3(NMe2)'s C bonded to 3 H and N; its sort is unchecked against measurements", "r²SCAN": -0.91, "RPBE": -1.01, "PBEsol": -0.9}, {"member": "Ru(0001), with a quarter layer of O in hcp hollows (2×2)", "note": "1s of C in SiH3(NMe2), bonded to 3 H and N; counted from free SiH3(NMe2)'s C bonded to 3 H and N; its sort is unchecked against measurements", "r²SCAN": -0.99, "RPBE": -1.1, "PBEsol": -0.98}], "agreement": {"margin": 0.1, "all methods": {"on_each_member's_sign": {"agree": 2, "disagree": 0}, "on_each_pair's_order": {"agree": 0, "disagree": 0, "too_close_to_tell": 1}}, "RPBE against r²SCAN": {"on_each_member's_sign": {"agree": 2, "disagree": 0}, "on_each_pair's_order": {"agree": 0, "disagree": 0, "too_close_to_tell": 1}, "mean_difference": -0.105, "mean_absolute_difference_as_percent_of_the_mean_size": 11.1, "mean_absolute_difference_in_changes_between_members_as_percent_of_their_mean_size": null}, "PBEsol against r²SCAN": {"on_each_member's_sign": {"agree": 2, "disagree": 0}, "on_each_pair's_order": {"agree": 0, "disagree": 0, "too_close_to_tell": 1}, "mean_difference": 0.01, "mean_absolute_difference_as_percent_of_the_mean_size": 1.1, "mean_absolute_difference_in_changes_between_members_as_percent_of_their_mean_size": null}}}, {"quantity": "shift from the substrate's own line, of a surface atom that the species has changed, in eV", "methods_and_checks": ["Plane-wave PAW DFT in VASP 6.6.1, as the difference of total energies with and without a core hole, corrected on a surface for the hole's periodic images. Each functional takes the same structure, which r²SCAN+rVV10 in our DFT code relaxed, mostly from a learned potential's proposal. Each element's binding energies are tied to one measured line, so the functionals' agreement on their size shows little, and it's their changes between members that test them. The runs have a frozen core, and on our test molecules r²SCAN's 2p shifts of Al, Si, P and S were on average 6 to 7% larger than all-electron PySCF's, by up to 0.6 eV, and some metals' were off by as large a share or more. A small shift whose initial- and final-state parts nearly cancel can be off by a larger one. A member with unlike atoms of an element gives the sort that its note names. Unless the quantity names an element, that atom can be of another element from one member to the next, as the one that binds comes first. Outside metals each face has its own zero, its vacuum level, so a change of binding energy between faces includes that of their potentials, and spectra wouldn't show it as it stands. Members can differ in their site and coverage, and their own records have the known errors."], "members": [{"member": "Ru(0001), with a full layer of H in fcc hollows", "note": "3d5/2 of surface Ru bonded to 4 H and 9 Ru, and to Si of the species; its sort is unchecked against measurements", "r²SCAN": -0.01, "RPBE": -0.02, "PBEsol": -0.07}, {"member": "Ru(0001), with a quarter layer of O in hcp hollows (2×2)", "note": "3d5/2 of surface Ru bonded to 9 Ru, and to N of the species; its sort is unchecked against measurements", "r²SCAN": -0.38, "RPBE": -0.35, "PBEsol": -0.31}], "agreement": {"margin": 0.1, "all methods": {"on_each_member's_sign": {"agree": 1, "disagree": 0, "too_close_to_tell": 1}, "on_each_pair's_order": {"agree": 1, "disagree": 0}}, "RPBE against r²SCAN": {"on_each_member's_sign": {"agree": 1, "disagree": 0, "too_close_to_tell": 1}, "on_each_pair's_order": {"agree": 1, "disagree": 0}, "mean_difference": 0.01, "mean_absolute_difference_as_percent_of_the_mean_size": 10.3, "mean_absolute_difference_in_changes_between_members_as_percent_of_their_mean_size": 10.8}, "PBEsol against r²SCAN": {"on_each_member's_sign": {"agree": 1, "disagree": 0, "too_close_to_tell": 1}, "on_each_pair's_order": {"agree": 1, "disagree": 0}, "mean_difference": 0.005, "mean_absolute_difference_as_percent_of_the_mean_size": 33.3, "mean_absolute_difference_in_changes_between_members_as_percent_of_their_mean_size": 35.1}}}]}